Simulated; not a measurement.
{"formula": "Ti2Ir2BiAs", "space_group": "Pm", "property": "point defect", "of": {"defect": "O on As's site", "site": ["As", "1b", 0.1202, 0.5, 0.8783]}, "method": {"name": "HSE06 supercell at one k-point, with the atoms held where r²SCAN left them after a search in PBEsol, and corrected for its size", "program": "VASP 6.6.1, with our DFT code for the band gap and the permittivities, and pydefect 0.10.1 for the correction"}, "notes": ["This method has missed carriers that trap themselves on low-spin Co in its oxides, so it may miss one on Ir here, and a level near a band edge may in truth be deeper.", "Only the nearest neighbours are listed, so longer bonds may be left out.", "The remaining notes are on the crystal's structure and ground state.", "With spin–orbit coupling a gap in r²SCAN is usually too narrow, so it needn't be nearer the real one than the gap without."], "caution": "Some of these results are doubtful; see the notes after them.", "structure": {"cell": {"a": 10.539, "b": 4.289, "c": 10.606, "beta": 109.55}, "sites": [["Ti", "1a", 0, 0, 0], ["Ti", "1a", 0.2403, 0, 0.7553], ["Ti", "1a", 0.489, 0, 0.5099], ["Ti", "1a", 0.748, 0, 0.2739], ["Ti", "1b", 0.1194, 0.5, 0.3985], ["Ti", "1b", 0.3729, 0.5, 0.1353], ["Ti", "1b", 0.6128, 0.5, 0.8787], ["Ti", "1b", 0.8736, 0.5, 0.635], ["Ir", "1a", 0.0018, 0, 0.7563], ["Ir", "1a", 0.238, 0, 0.5174], ["Ir", "1a", 0.5071, 0, 0.2729], ["Ir", "1a", 0.7437, 0, 0.0078], ["Ir", "1b", 0.1239, 0.5, 0.1172], ["Ir", "1b", 0.3595, 0.5, 0.8732], ["Ir", "1b", 0.604, 0.5, 0.6242], ["Ir", "1b", 0.8728, 0.5, 0.4009], ["Bi", "1a", 0.2441, 0, 0.2622], ["Bi", "1a", 0.4926, 0, 0.0118], ["Bi", "1a", 0.7433, 0, 0.7555], ["Bi", "1b", 0.8746, 0.5, 0.1407], ["As", "1a", 0.9938, 0, 0.5134], ["As", "1b", 0.1202, 0.5, 0.8783], ["As", "1b", 0.3651, 0.5, 0.6342], ["As", "1b", 0.6203, 0.5, 0.39]], "relaxed_in": "r²SCAN", "starting_structure": "a calculated one from the Open Quantum Materials Database"}, "values": {"host_band_gap_eV": 1.24, "stable_charges": [1, 0, -1, -2, -3], "transition_levels": [{"charges": "+1/0", "above_valence_band_eV": null, "below_conduction_band_eV": null}, {"charges": "0/-1", "above_valence_band_eV": null, "below_conduction_band_eV": null}, {"charges": "-1/-2", "above_valence_band_eV": 0.8, "below_conduction_band_eV": 0.44}, {"charges": "-2/-3", "above_valence_band_eV": 0.89, "below_conduction_band_eV": 0.35}]}, "ground_state": {"method": "r²SCAN", "program": "our DFT code", "energy_above_hull_meV_per_atom": 69, "magnetic_order": "none"}, "notes_on_the_results": {"notes": ["Charges from +1 to −3 were calculated, in a supercell of 72 atoms whose images lie 10.5 Å apart. There, at one mean-value k-point, away from Γ, VASP relaxed 26 defect structures with PBEsol, and then, with r²SCAN, the best at each charge that the defect held. A relaxation stops, often at its first step in the second functional, once it is predicted to gain under 4 meV more in the first or 8 meV in the second, and that gain is counted. One that runs out of steps may have up to 50 meV left. The size correction (after Kumagai and Oba) uses a static permittivity of 27. Of three sites it is on the one that is lowest at a charge of +1, by 0.60 and 0.66 eV in PBEsol. Its other charges were started only there, and on another site its levels may differ. Of the four sites that As has, only three were calculated.", "VASP then ran HSE06 on five of the defect's structures and on the perfect cell, with the atoms held. Those are the states that were stable in r²SCAN or might become so, and the hybrid hasn't tested any other charge. The valence-band top is the perfect cell's highest level, moved by r²SCAN's step from its k-point to the true top, and the gap of 1.2 eV is HSE06's by our DFT code. These values leave out spin–orbit coupling, which narrows the ground state's gap by 0.12 eV.", "A carrier that is widely spread in r²SCAN isn't shown to be localised in the hybrid. In so small a cell its exchange with itself and the size correction then make its level too deep, so that isn't settled. In our tests such acceptors came out 0.15 to 0.35 eV deeper than measured.", "As the Fermi level rises through the gap, the defect's charge goes from +1 to 0, then −1, then −2, then −3. (+1/0) isn't settled, and came out 0.02 eV above the valence-band top and 1.22 eV below the conduction-band bottom. (0/−1) isn't settled, and came out 0.42 eV above the valence-band top and 0.82 eV below the conduction-band bottom. (−1/−2) lies 0.80 eV above the valence-band top and 0.44 eV below the conduction-band bottom. (−2/−3) lies 0.89 eV above the valence-band top and 0.35 eV below the conduction-band bottom.", "Counting from the valence-band top, the study from r²SCAN's energies, in the same gap, has (0/−1) at 0.17 eV; (−1/−2) at 0.82 eV; (−2/−3) at 0.85 eV.", "At a charge of +1, it has 3 Ti at 1.91 to 3.15 Å and 2 Ir at 2.12 to 2.23 Å, where As had 4 Ir at 2.52 to 2.60 Å and 5 Ti at 3.00 Å (of which 2 Ti are now 3.62 to 4.35 Å away and 2 Ir are now 3.27 to 3.89 Å away), and lies 1.4 Å off the site. At a charge of 0, with one unpaired electron and 67% of the atoms' spin on four Ti, it has 3 Ti at 1.84 to 2.95 Å and 2 Ir at 2.29 to 2.46 Å, where As had 4 Ir at 2.52 to 2.60 Å and 5 Ti at 3.00 Å (of which 2 Ti are now 3.58 to 3.70 Å away and 2 Ir are now 3.04 to 3.82 Å away), and lies 1.3 Å off the site. At a charge of −1, it has 3 Ti at 1.83 to 2.93 Å and 2 Ir at 2.29 to 2.48 Å, where As had 4 Ir at 2.52 to 2.60 Å and 5 Ti at 3.00 Å (of which 2 Ti are now 3.61 to 3.74 Å away and 2 Ir are now 3.05 to 3.82 Å away), and lies 1.4 Å off the site. At a charge of −2, with one unpaired electron and 43% of the atoms' spin on two Ti, it has 3 Ti at 1.95 to 3.08 Å and 1 Ir at 2.10 Å, where As had 4 Ir at 2.52 to 2.60 Å and 5 Ti at 3.00 Å (of which 2 Ti are now 4.34 Å away and 3 Ir are now 3.14 to 4.08 Å away), and lies 1.7 Å off the site. At a charge of −3, it has 3 Ti at 1.94 to 3.01 Å and 1 Ir at 2.10 Å, where As had 4 Ir at 2.52 to 2.60 Å and 5 Ti at 3.00 Å (of which 2 Ti are now 4.33 Å away and 3 Ir are now 3.14 to 4.07 Å away), and lies 1.7 Å off the site.", "The charge −2 is stable by only 0.04 eV, which is within this method's error, so it may not be stable at all.", "The remaining notes are on the crystal's structure and ground state.", "The ground state's band edges weren't searched for again with spin–orbit coupling, so its gap with that may be too wide.", "Spin–orbit coupling narrows the gap in r²SCAN little, if at all. In our tests on such compounds of Pb, Bi or Po, that gap was typically 20 to 30% narrower than HSE06's, which may itself be too wide."], "on_the_method": {"known_error": "Twenty donors' levels were 0.13 eV from measured ones on average, but the eight deeper than 0.1 eV were 0.3 off and the worst 1.2."}}, "run_times": {"this_property": ["Our DFT code, r²SCAN single point (24 atoms, 24 k-points): 58 s on 4 vCPUs (Intel Xeon).", "Our DFT code, HSE06 single point with band energies (24 atoms, 48 k-points, bands at 1 k-point): 7.2 min on 32 vCPUs (Intel Xeon).", "Our DFT code, r²SCAN single point with band energies (24 atoms, 48 k-points, bands at 4 k-points): 12 s on 16 vCPUs (AMD EPYC).", "Our DFT code, r²SCAN DFPT Γ-point phonons, permittivity and Born charges with their ground state (24 atoms, 63 k-points, 250-point k-mesh for the density and further k-points of its own for the field's response): 12 min on 16 vCPUs (AMD EPYC).", "pydefect, finite-size charge corrections, 30 runs: 2 to 4 s each on 4 vCPUs (AMD EPYC), summing to 81 s.", "Its runs, timed or not, include those on the perfect crystal, and the semilocal search for the defect's structures."]}}